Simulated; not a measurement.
{"property": "capture of carriers at a defect's level", "host": "monoclinic HfO₂", "formula": "HfO2", "space_group": "P2_1/c", "defect": "Sn on a site of Hf next to Y on a site of Hf", "symbol": "Sn_Hf–Y_Hf", "level": "(-1/-2)", "series": ["Capture at the levels of Sn_Hf–Y_Hf in monoclinic HfO₂", "Capture at the (-1/-2) level of Sn_Hf in monoclinic HfO₂, alone and with a neighbouring defect", "Capture at the (-1/-2) level of Y_Hf in monoclinic HfO₂, alone and with a neighbouring defect"], "method": "Every value is calculated by DFT, and not measured, in our plane-wave PAW DFT code. Each is under its method's name: the screened hybrid HSE06; DD-r²SCAN, which is r²SCAN with a share of 1/ε∞ = 0.22 of unscreened exact exchange; the middle-range hybrid HISS; or plain r²SCAN, whose gap is too narrow. The cell has 144 sites, on r²SCAN's lattice, with one mean-value k-point and smooth cutoffs centred on 510 eV (HSE06 and HISS) and 540 eV (DD-r²SCAN and r²SCAN). Each charge's start came from a search of many sites, shapes and spins in r²SCAN and HSE06, on an earlier build. HSE06 relaxed those starts. To find two states that a downhill path joins, one charge's structure is then given the other charge and relaxed. Each method relaxed both states at those spins, and followed each along the line through the minima, with closed shells kept unpolarised. Lower electronic states were searched for at both minima's structures, and not at the other points. The points take a looser SCF tolerance than the default, which moved a test's energy by under 0.2 meV. Where the carrier leaves its orbital on the defect, the difference of the two curves is extended as a straight line. Levels have Kumagai and Oba's correction (Phys. Rev. B 89, 195205), and count from that method's own band edges. The ions beyond the cell are added, as a second vibration that a point charge displaces, to the relaxation energies, Huang–Rhys factors, light, barriers and cross-sections. Cross-sections follow Alkauskas, Yan and Van de Walle (Phys. Rev. B 90, 075202), on each method's anharmonic curves. All take HSE06's electron–phonon coupling with the bands within 26 meV of the edge, uncorrected for the cell's charge, and a point charge's Sommerfeld factor at HSE06's harmonic mean mass. That analysis is by our own code. There is no spin–orbit coupling, dispersion term, vibrational entropy or narrowing of the gap by vibrations.", "lab_check": {"result": "This kind missed most of the marks that were set before it was compared with measurements. Only its levels passed. The figures are HSE06's, mostly for Si, Ge and GaN, and no gate oxide or silicon nitride was checked.", "levels": "Passed in HSE06 and DD-r²SCAN, and missed in the other two. 55 of 57 were found, and missed by 0.13 eV on average (10% of the gap), and by up to 0.67. DD-r²SCAN's missed by 0.13, HISS's by 0.18 and r²SCAN's by 0.28. Differences within a host missed by 0.14 eV, which is 90% of their mean size, though those over 0.2 eV had the right sign in 93% of pairs. The only three in oxides (Ga₂O₃ and ZnO) were all about 0.4 eV too shallow (34 to 71% of their depth). HSE06's gaps of GaN and AlN are 8% too narrow, and the other hybrids' 5 to 16% too wide. Oxides' gaps may be further off.", "relaxation_energies": "Missed. 20 were too large by 0.17 eV on average (53% of the measured mean), as an offset and not a factor, and the other hybrids' were larger still. In GaN about 0.07 eV of that comes from how the measured ones are defined. Changes within a host were good to 28%, and those over 0.1 eV had the right sign in 96% of pairs. Ten phonon energies were 37% too low, largely as they leave out the ions beyond the cell.", "light": "Missed. All 16 energies were too low, by 0.45 eV on average (17%; DD-r²SCAN's missed by 12% and HISS's by 11%) and by up to 1.3 in ZnO, though changes over 0.2 eV within a host all had the right sign. Ten widths in GaN were within 11% on average, but their order was unreliable.", "cross_sections": "Missed badly. 30 of 44 got a value. The 16 that release under three times their relaxation energy were off by a median factor of 10, and by up to 10⁵. The other 14 were off by a median factor of about 6,000, and by up to 10¹⁰ or more, nearly all too low, as were all 7 at attractive centres.", "barriers": "Missed. The cross-sections' own had a value for only 11, which missed by 0.02 eV on average, or as much as their size. Of the 16 classical barriers on the curves, 8 were under 0.1 eV, and the rest were 0.12 to 2.3 eV. So a high barrier or a small cross-section here doesn't show that the real capture is slow."}, "known_error": "A random sample, of 69 levels of 25 defects, was repeated in HSE06 in a cell about twice as large, at one k-point. In gaps over 2 eV the levels moved by 0.3% of the gap on average, the relaxation energies by 1.5% of their mean and the barriers by 5% of theirs. In narrower gaps those were 1.3%, 7% and 27%, the last mostly in a few cases. Cross-sections typically moved under twofold, but at worst by over 10⁵ (in Ge). By the later, fuller set of those repeats, about one in nine distances between the minima, and one in seven Huang–Rhys factors, moved by 10% or more. Searching 26 crossings in all coordinates changed their barriers by about 20% of their mean, and lowered 5 by over 0.1 eV. In a small cell, VASP's HSE06 repeated 172 sums of the two relaxation energies to 0.3% of their mean in the wider gaps, and to 0.5% in the narrower. In one more it ended in another electronic state, and was 55% higher. A barrier that rests on an extended curve is rough. Searching 61 defects again, with three times the random moves, found a lower state at 7 of their 183 stable charges (4%).", "definitions": "Q is the mass-weighted distance along the straight line from the higher charge's minimum (x = 0) to the lower's (x = 1). A charge's relaxation energy is its energy at the other's structure above its own minimum. Its phonon energy is from the cell's curvature along Q about that minimum, and its Huang–Rhys factor counts the phonons in its relaxation. A barrier on the curves is the least classical energy at which the two states meet, with the carrier at its band's edge. Tunnelling or a crossing off the line can make a real activation energy far lower, and a repulsive centre's field adds to it. Marcus's is (released − λ)²/4λ, for the mean relaxation energy λ, where the two are within twofold. A capture is inverted if it releases more than the final charge's relaxation energy. Light's energies are vertical ones, between the level and that band's edge. They're given where they lie in the gap and both charges keep the carrier on the defect, and don't show that it glows. A width is at half height, for a Gaussian. It takes one vibration along the line for all those in the cell, and so is narrower than they would give wherever soft and stiff ones both take part. A cross-section is for direct capture by many phonons alone, into one final structure, and is the coefficient over √(3kT/m), with the density-of-states mass. It leaves out capture through excited or hydrogen-like states, other vibrations, Auger capture and light, so a real one can be far larger. The carrier is taken to be in its band, though many oxides trap holes by themselves. A host's atom between the sites, with an empty site beside it, has sometimes just swung aside by about 1 Å, with its bonds whole. A small v is a vacancy.", "notes_with_values_in_HSE06_unless_they_name_another_method": ["In this host HSE06 traps a hole with no defect, about 0.11 eV from its band's edge. So a defect binds one only by as much as its level is deeper than that.", "Some of these results are doubtful; see the notes after them."], "band_gap_eV": {"HSE06": 5.72, "DD-r²SCAN": 6.58, "HISS": 6.58, "r²SCAN": 4.59}, "level_above_valence_band_eV": {"HSE06": 5.06, "DD-r²SCAN": 5.64, "HISS": 5.86, "r²SCAN": 4.27}, "distance_between_the_minima_u½Å": {"HSE06": 2.19, "DD-r²SCAN": 2.3, "HISS": 2.39, "r²SCAN": 2.03}, "longest_move_of_an_atom_Å": {"HSE06": 0.21, "DD-r²SCAN": 0.22, "HISS": 0.23, "r²SCAN": 0.19}, "part_of_each_relaxation_energy_from_ions_beyond_the_cell_eV": 0.28, "states": [{"charge": -1, "net_spin_μB": 0, "structure_in_HSE06": "One Sn lies on a 7-fold site of Hf, with 7 O at 1.98 to 2.56 Å. One Y lies on a 7-fold site of Hf, with 7 O at 2.16 to 2.36 Å. Those two atoms are 3.88 Å apart.", "relaxation_energy_eV": {"HSE06": 1.4, "DD-r²SCAN": 1.51, "HISS": 1.61, "r²SCAN": 1.25}, "phonon_energy_meV": {"HSE06": 49, "DD-r²SCAN": 49, "HISS": 50, "r²SCAN": 48}, "Huang_Rhys_factor": {"HSE06": 26.0, "DD-r²SCAN": 28.0, "HISS": 30.0, "r²SCAN": 23.0}}, {"charge": -2, "net_spin_μB": 1, "structure_in_HSE06": "One Sn lies on a 7-fold site of Hf, with 7 O at 2.03 to 2.57 Å. One Y lies on a 7-fold site of Hf, with 7 O at 2.14 to 2.35 Å. Those two atoms are 3.86 Å apart.", "relaxation_is_a_rough_one_from_an_extended_curve_in": "HSE06, DD-r²SCAN, HISS and r²SCAN", "relaxation_energy_eV": {"HSE06": 1.1, "DD-r²SCAN": 1.18, "HISS": 1.28, "r²SCAN": 0.99}, "phonon_energy_meV": {"HSE06": 40, "DD-r²SCAN": 40, "HISS": 40, "r²SCAN": 38}, "Huang_Rhys_factor": {"HSE06": 24.0, "DD-r²SCAN": 26.0, "HISS": 28.0, "r²SCAN": 22.0}}], "electron_capture": {"reaction": "Sn_Hf–Y_Hf(-1) + e⁻ → Sn_Hf–Y_Hf(-2)", "centre": "repulsive", "energy_released_eV": {"HSE06": 0.66, "DD-r²SCAN": 0.94, "HISS": 0.72, "r²SCAN": 0.31}, "barrier_rests_on_an_extended_curve_in": "HSE06, DD-r²SCAN, HISS and r²SCAN", "barrier_on_the_curves_eV": {"HSE06": 0.06, "DD-r²SCAN": 0.02, "HISS": 0.08}, "Marcus's_barrier_eV": {"HSE06": 0.07, "DD-r²SCAN": 0.03, "HISS": 0.09, "r²SCAN": 0.14}, "absorbed_light_that_frees_the_carrier_eV": {"HSE06": 2.06, "DD-r²SCAN": 2.46, "HISS": 2.33, "r²SCAN": 1.56}, "direct_multiphonon_cross_section_at_300_K_cm²": {"HSE06": 1.4e-16, "DD-r²SCAN": 6.1e-16, "HISS": 6.7e-17, "r²SCAN": 7e-18}, "its_range_among_the_hybrids_in_decades": 1.0, "in_HSE06": {"coupling_eV_per_u½Å": 0.09, "coupling_taken_at": "Sn_Hf–Y_Hf(-2)", "Sommerfeld_factor_at_300_K": 0.009, "coefficient_at_300_K_cm³_per_s": 1.3e-09, "cross_section_cm²": {"150 K": 2.6e-17, "450 K": 3.2e-16}, "its_activation_energy_near_300_K_eV": 0.06}}, "hole_capture": {"reaction": "Sn_Hf–Y_Hf(-2) + h⁺ → Sn_Hf–Y_Hf(-1)", "centre": "attractive", "energy_released_eV": {"HSE06": 5.06, "DD-r²SCAN": 5.64, "HISS": 5.86, "r²SCAN": 4.27}, "barrier_on_the_curves_eV": {"HSE06": "over 2.5", "DD-r²SCAN": "over 2.5", "HISS": "over 2.5"}, "Marcus's_barrier_eV": {"HSE06": "over 2.5", "DD-r²SCAN": "over 2.5", "HISS": "over 2.5", "r²SCAN": 2.22}, "emitted_light_eV": {"HSE06": 3.66, "DD-r²SCAN": 4.12, "HISS": 4.24, "r²SCAN": 3.02}, "its_width_at_0_K_eV": {"HSE06": 0.62, "DD-r²SCAN": 0.64, "HISS": 0.65, "r²SCAN": 0.6}, "doubts_on_the_cross_section": "In HSE06 the capture releases over three times its relaxation energy, where one vibration gives far too little, and other routes usually take over. An attractive centre often captures much faster through its hydrogen-like states.", "direct_multiphonon_cross_section_at_300_K_cm²": {"HSE06": "under 1e-24", "DD-r²SCAN": "under 1e-24", "HISS": "under 1e-24", "r²SCAN": "under 1e-24"}, "in_HSE06": {"coupling_eV_per_u½Å": 0.013, "coupling_taken_at": "Sn_Hf–Y_Hf(-2)", "Sommerfeld_factor_at_300_K": 30.0}}, "agreement_between_methods": {"the_level_lies": {"in the gap's upper half": "HSE06, DD-r²SCAN, HISS and r²SCAN"}, "the_lower_barrier_on_the_curves_is": {"the electron's": "HSE06, DD-r²SCAN, HISS and r²SCAN"}, "the_electron's_capture_is": {"not inverted": "HSE06, DD-r²SCAN, HISS and r²SCAN"}, "the_hole's_capture_is": {"inverted": "HSE06, DD-r²SCAN, HISS and r²SCAN"}, "range_of_λ_among_the_hybrids_as_percent_of_its_mean": 14}, "atoms_in_HSE06": {"orbital_that_takes_the_carrier": "By Löwdin's projections at x = 0.5 and one k-point, which can make like atoms differ, it has 44% on Sn1 (mostly s) and 6% on O3 (mostly p), and 5% on the half of the atoms that is furthest from the defect.", "bonds_and_near_distances_that_change_most_Å_from_-1_to_-2": ["O5–Sn1 2.129 → 2.369", "O3–Sn1 2.083 → 2.298", "O6–Sn1 2.157 → 2.364", "Hf4–O3 2.315 → 2.157", "Hf1–O5 2.282 → 2.193", "O3–Hf3 2.252 → 2.191"], "columns": "atom | place at x = 0, in Å from the defect's middle | move to x = 1, in Å | moments at x = 0 and 1, in μB | Bader charges likewise", "nearest_atoms": ["Sn1 | -1.41 -1.31 0.25 | 0.05 0.04 -0.04 | 0.00 0.40 | 2.62 2.08", "Y1 | 1.41 1.31 -0.25 | 0.03 0.03 -0.01 | 0.00 0.01 | 2.26 2.25", "O1 | -0.44 0.20 -0.60 | 0.03 0.13 -0.01 | 0.00 0.07 | -1.36 -1.36", "O2 | 0.31 -2.33 0.49 | 0.09 0.03 -0.01 | 0.00 0.05 | -1.35 -1.35", "O3 | -2.10 -2.62 -1.21 | -0.05 -0.15 -0.13 | 0.00 0.09 | -1.38 -1.39", "O4 | -0.67 -0.58 2.09 | 0.01 0.02 0.04 | 0.00 0.04 | -1.36 -1.36", "O5 | -2.98 -0.15 1.11 | -0.12 0.11 0.13 | 0.00 0.05 | -1.39 -1.40", "O6 | -2.51 -2.79 1.37 | -0.10 -0.08 0.04 | 0.00 0.06 | -1.39 -1.39", "O7 | 0.25 2.97 0.50 | 0.02 0.03 -0.02 | 0.00 0.00 | -1.37 -1.37", "O8 | 2.17 -0.19 1.23 | 0.00 0.01 0.01 | 0.00 0.00 | -1.42 -1.42", "O9 | 0.65 2.03 -2.24 | 0.03 0.01 -0.03 | 0.00 0.00 | -1.37 -1.37", "O10 | 3.08 2.52 -1.31 | 0.02 0.01 0.00 | 0.00 0.00 | -1.42 -1.42", "O11 | 2.61 -0.26 -1.50 | 0.00 0.00 0.00 | 0.00 0.00 | -1.41 -1.41", "O12 | 2.63 2.45 1.43 | 0.01 0.01 0.01 | 0.00 0.00 | -1.42 -1.42", "Hf1 | -1.86 0.93 2.78 | -0.03 0.00 0.01 | 0.00 0.02 | 2.77 2.75", "Hf2 | -4.10 -1.66 2.35 | 0.01 0.01 -0.01 | 0.00 0.02 | 2.77 2.77", "Hf3 | -3.25 -1.62 -2.88 | 0.01 -0.02 0.00 | 0.00 0.01 | 2.76 2.76", "Hf4 | -1.00 -4.24 -2.45 | -0.02 0.00 0.00 | 0.00 0.01 | 2.76 2.76"]}, "curves_in_HSE06": {"columns": "x | Q in u½Å | the cell's energy in eV above its own minimum, of Sn_Hf–Y_Hf(-1) | of Sn_Hf–Y_Hf(-2). Brackets mark a point that the curve leaves out, as one charge's electrons are changing their state there or before it, and a dash one that wasn't obtained.", "points": ["-1.20 | -2.63 | 2.636 | –", "-0.92 | -2.01 | 1.430 | –", "-0.63 | -1.38 | 0.627 | –", "-0.33 | -0.73 | 0.164 | (1.073)", "0.00 | 0.00 | 0.000 | (0.745)", "0.25 | 0.55 | 0.080 | 0.468", "0.50 | 1.10 | 0.306 | 0.220", "0.75 | 1.64 | 0.656 | 0.056", "1.00 | 2.19 | 1.115 | 0.000", "1.40 | 3.06 | 2.035 | 0.141", "1.82 | 3.99 | 3.233 | 0.594", "2.26 | 4.96 | 4.715 | 1.391", "2.74 | 6.01 | 6.527 | 2.591"]}, "host_crystal": {"primitive_cell_Å": ["5.1136 0.0000 -0.0068", "0.0000 5.1816 0.0000", "-0.8647 0.0000 5.2237"], "supercell_matrix": [[-1, 2, -1], [1, 2, 1], [2, -1, -1]], "nearest_image_Å": 12.4, "means_over_directions_in_r²SCAN": {"optical_permittivity": 4.55, "static_permittivity": 17.6, "mean_longitudinal_optical_phonon_meV": 83}, "masses_of_one_band_and_valley_in_HSE06": {"electron": {"density_of_states": 1.6, "harmonic_mean": 1.3}, "hole": {"density_of_states": 3.1, "harmonic_mean": 2.7}}}, "notes_on_the_results": {"notes_with_values_in_HSE06_unless_they_name_another_method": ["Sn_Hf–Y_Hf(-2) is never the lowest charge (a negative U), by at least 0.27 eV: -1 and -3 are equal at 4.79 eV from the valence band's edge.", "In the search for starts this pair at -2 lay above its separated parts at every Fermi level, so there it isn't bound, and would last only while they can't move."]}, "run_times": ["HSE06 relaxation and search for lower electronic states in our DFT code, 3 runs (144 atoms): 31 to 33 s each on one H100.", "HSE06 in our DFT code: both charges' relaxations, the points of both curves, and the searches for lower electronic states (144 atoms): 213 s on one H100.", "HSE06 relaxation of the perfect supercell, and band edges in the primitive cell, in our DFT code (144 atoms): 19 s on one H200.", "HSE06 electron–phonon couplings with the band edges in our DFT code (144 atoms): 172 s on one H100.", "DD-r²SCAN in our DFT code: both charges' relaxations, the points of both curves, and the searches for lower electronic states (144 atoms): 275 s on one H100.", "DD-r²SCAN relaxation of the perfect supercell, and band edges in the primitive cell, in our DFT code (144 atoms): 17 s on one H200.", "HISS in our DFT code: both charges' relaxations, the points of both curves, and the searches for lower electronic states (144 atoms): 254 s on one H100.", "HISS relaxation of the perfect supercell, and band edges in the primitive cell, in our DFT code (144 atoms): 49 s on one H200.", "r²SCAN in our DFT code: both charges' relaxations, the points of both curves, and the searches for lower electronic states (144 atoms): 1,471 s on 32 vCPUs (AMD EPYC 9755).", "r²SCAN relaxation of the perfect supercell, and band edges in the primitive cell, in our DFT code (144 atoms): 20 s on 32 vCPUs (AMD EPYC)."]}